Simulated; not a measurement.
{"formula": "Sr5Ga2Sb", "space_group": "I4/mcm", "property": "orbital make-up of the electronic states", "method": {"name": "r²SCAN, with Löwdin's projections of the states", "program": "our DFT code", "known_error": "In our tests on 61 crystals, our DFT code and VASP agreed within 0.05 eV on a centre and 1 point on a share nine times in ten, but another choice of orbitals often changes a share by 10 to 60% of itself, and typically moves a centre by 0.1 eV, or by 0.3 for an early metal's d and 0.7 for a metal's p."}, "notes": ["Our DFT code projects the states on free atoms' orbitals, made orthogonal by Löwdin's method, and our own script averages over energy, so counts and shares are approximate.", "A shell's centre is the mean energy of the middle 80% of its filled states, over all its element's atoms, and its marks are the means around their 10% and 90% points. Its count includes its share of the bonds, so a formally empty shell has one too.", "Energies are from the Fermi level, and states are counted down to −17 eV. A shell may have gaps between its marks, so its centre is a mean and needn't be a level. Weight in a distant band can pull a mark far out, and the centre too.", "Densities of states are of both spins, and are converged to about 5%, except beside narrow peaks and in dips. Those at the Fermi level are averaged over about 0.1 eV, so beside a steep edge they take in its tail.", "The rest of the states lies in shells that aren't named, such as most elements' outer s, or in no orbital, as between the atoms. Most metals' empty p shells aren't projected on, so their neighbours' counts and shares take in part of that weight.", "The empty d shell of Sr is projected on for the shares, and not for the counts.", "The d shell of Sr is wide enough to take in part of the neighbours' states, so its weight at the Fermi level can be too high.", "These states are calculated without spin–orbit coupling, which would split Sb 5p."], "caution": "The crystal's structure or ground state is in some doubt; see the notes after the results.", "structure": {"cell": {"a": 8.505, "c": 15.508}, "sites": [["Sr", "4c", 0, 0, 0], ["Sr", "16l", 0.1751, 0.6751, 0.1405], ["Ga", "8h", 0.3926, 0.8926, 0], ["Sb", "4a", 0, 0, 0.25]], "relaxed_in": "r²SCAN", "starting_structure": "a calculated one from the Alexandria database"}, "values": {"filled_shells": {"Ga 4s": {"electrons_per_atom": 1.5, "centre_eV": -5.73, "lower_mark_eV": -7.0, "upper_mark_eV": -3.4}, "Ga 4p": {"electrons_per_atom": 3.2, "centre_eV": -1.1, "lower_mark_eV": -3.5, "upper_mark_eV": -0.3}, "Sb 5s": {"electrons_per_atom": 1.8, "centre_eV": -9.11, "lower_mark_eV": -9.2, "upper_mark_eV": -8.3}, "Sb 5p": {"electrons_per_atom": 4.9, "centre_eV": -2.32, "lower_mark_eV": -2.9, "upper_mark_eV": -1.1}}, "states_at_the_fermi_level_per_eV_per_atom": 0.39, "mean_states_per_eV_per_atom_in_ranges_from_the_fermi_level": {"−1.5 to 0 eV": 0.65, "−0.3 to 0 eV": 0.48, "0 to 0.3 eV": 0.41, "0 to 1.5 eV": 0.66}, "shares_at_the_fermi_level_percent": {"Sr 4d": 54, "Ga 4p": 33, "Sb 5p": 2, "Ga 4s": 1, "the rest": 11}, "states_at_the_fermi_level_per_eV_per_atom_of_its_element": {"Sr 4d": 0.33, "Ga 4s": 0.011, "Ga 4p": 0.51, "Sb 5s": 0.002, "Sb 5p": 0.062}}, "ground_state": {"method": "r²SCAN", "program": "our DFT code", "energy_above_hull_meV_per_atom": 3, "magnetic_order": "ferromagnetic", "kind_of_order_is_decided_in_this_method": false}, "notes_on_the_results": {"notes": ["Within 1.5 eV of the Fermi level the density of states, per eV and atom and averaged over about 0.1 eV, is highest (1.66) at the upper end of that range. Within 1.5 eV of the Fermi level it is lowest (0.30) at +0.60 eV.", "The remaining notes are on the crystal's structure and ground state.", "The magnetic order is undecided, since the lowest states are too close to rank with confidence. DFT often gives a metal weak moments that the real one lacks, so this one's may not be real."]}, "run_times": {"this_property": ["Our DFT code, r²SCAN single point with density of states, 2 runs (16 atoms, 5×5×5 k-mesh, 9×9×9 k-mesh for the density of states, spin-polarised): 1.7 min each on 16 vCPUs (AMD EPYC).", "Of these, the runs added for the analysis of the shells (methods run: r²SCAN) used 28 vCPU-minutes.", "Of these, the runs added for the analysis of the Fermi level (methods run: r²SCAN) used 28 vCPU-minutes.", "A calculation may also rest on runs that weren't added for it."]}}